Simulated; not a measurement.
{"formula": "Cs6K3AlSb4", "space_group": "P6_3/mmc", "property": "Mössbauer parameters", "of": {"nucleus": "121Sb"}, "method": {"name": "r²SCAN+rVV10", "program": "dft", "known_error": "In our tests its isomer shifts missed 16 measured ones by 0.5 mm/s on average, and its quadrupole couplings missed 83 measured ones of various elements, three of them Sb's, by 10% in the median."}, "notes": ["The parameters are for atoms at rest. Velocities are for the γ ray of 37.13 keV. The coupling is eQVzz, for the ground level's tabulated quadrupole moment Q of −543 mb (Stone, IAEA, INDC(NDS)-0833, 2021). A site's number counts its element's sites in the structure's order.", "The isomer shift is against InSb, from the density at the nucleus by a straight line that is fitted to the measured shifts of 16 sites. In our tests that line put InSb itself at +0.47 mm/s, and not at zero. How well it ranks similar crystals hasn't been tested.", "Spin–orbit coupling is left out, which can move the gradients at and beside Sb. In our tests it moved some heavy elements' by next to nothing, and Bi's in Bi₂Se₃ by over half.", "The remaining notes are on the crystal's structure and ground state.", "Without spin–orbit coupling, a narrow gap in r²SCAN+rVV10 of a compound of Sb, Te, Hg or Tl can be too wide as well as too narrow."], "structure": {"cell": {"a": 10.948, "c": 11.463}, "sites": [["Cs", "12k", 0.2094, 0.4188, 0.5426], ["K", "6h", 0.1193, 0.2386, 0.25], ["Al", "2c", "1/3", "2/3", 0.25], ["Sb", "2a", 0, 0, 0], ["Sb", "6h", 0.4731, 0.9462, 0.25]], "relaxed_in": "r²SCAN+rVV10", "starting_structure": "a measured one from the Crystallography Open Database"}, "values": {"sites": {"Sb1": {"isomer_shift_mm_per_s": 1.13, "quadrupole_coupling_mm_per_s": 0.19, "Vzz_1e21_V_per_m2": -0.43, "asymmetry": 0, "Vzz_axis": "along c"}, "Sb2": {"isomer_shift_mm_per_s": 0.87, "quadrupole_coupling_mm_per_s": 6.96, "Vzz_1e21_V_per_m2": -15.9, "asymmetry": 0.76, "Vzz_axis": "at right angles to c"}}, "mean_isomer_shift_mm_per_s": 0.93}, "ground_state": {"method": "r²SCAN+rVV10", "program": "dft", "energy_above_hull_meV_per_atom": 0, "magnetic_order": "none"}, "notes_on_the_results": {"notes": ["By Löwdin's projections, Sb1's valence shell holds 1.66 s and 4.32 p electrons, of which the p orbital along the axis of Vzz holds 1.53 electrons, and the two across it 1.39 each on average; Sb2's valence shell holds 1.59 s and 4.01 p electrons, of which the p orbital along the axis of Vzz holds 1.50 electrons, and the two across it 1.25 each on average. These counts move charge from anions to cations, so they compare only between sites with like neighbours, and to about 0.03 electron. In our tests such counts followed large changes of a gradient, but not always those of about 10%. In a few test crystals an s electron was worth about −19 mm/s of shift, and a p electron +1."]}, "run_times": {"this_property": ["r²SCAN+rVV10 single point with electric field gradients (28 atoms, 4×4×4 k-mesh): 17 s on 16 vCPUs (AMD EPYC).", "r²SCAN+rVV10 single point (28 atoms, 4×4×4 k-mesh): 37 s on 16 vCPUs (AMD EPYC).", "Together these used 14 vCPU-minutes."]}}